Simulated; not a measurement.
{"formula": "K2AgPdF6", "space_group": "Fm-3m", "property": "band gap", "method": {"name": "HSE06, without phonons or spin–orbit coupling", "program": "dft", "known_error": "In our tests HSE06 and r²SCAN disagreed on which magnets are half-metals, as on Co₂MnSi and Co₂FeSi, and we have no test of one spin's gap against measurement."}, "notes": ["HSE06 exaggerates a metal's splitting of the spins, and can make a half-metal of one that really has no such gap, or no moments.", "The calculation keeps the crystal's symmetry, so it could miss a gap that needs orbitals or charges to order, or atoms to pair.", "Spin–orbit coupling, which is left out, can open a gap in a partly filled 4d or 5d shell.", "The remaining notes are on the crystal's structure and ground state.", "Without a U, r²SCAN can turn an insulating oxide or halide with moments into a metal.", "r²SCAN can give a metal moments that are too large, or that the real one lacks, and can choose the wrong order."], "caution": "The crystal's structure or ground state is in some doubt; see the notes after the results.", "structure": {"cell": {"a": 8.601}, "sites": [["K", "8c", 0.25, 0.25, 0.25], ["Ag", "4a", 0, 0, 0], ["Pd", "4b", 0.5, 0.5, 0.5], ["F", "24e", 0.2605, 0, 0]], "relaxed_in": "r²SCAN", "starting_structure": "a calculated one from the Materials Project"}, "values": {"band_gap_eV": 0.0, "gap_of_one_spin_eV": 3.35, "sizes_of_the_largest_moments_within_atomic_spheres_μB": {"Pd": 0.97, "Ag": 0.21}}, "ground_state": {"method": "r²SCAN", "program": "dft", "energy_above_hull_meV_per_atom": 13, "band_gap_eV": 0.0, "magnetic_order": "ferromagnetic"}, "notes_on_the_results": {"notes": ["It is a half-metal in HSE06: the minority spin has a gap of 3.35 eV, with the Fermi level about 1.4 eV above the gap's lower edge.", "In r²SCAN it is a half-metal too.", "The remaining notes are on the crystal's structure and ground state.", "The Pd ions lie on a symmetry axis and, by a rough count from the net moment, may have their d level partly filled. Uniform strains that split it led to no clearly lower state, but no run started from a Jahn–Teller distortion that alternates from ion to ion. So r²SCAN could have missed a gap that needs such a distortion, or an order of the orbitals or charges."]}, "run_times": {"this_property": ["HSE06 single point with band energies, 2 runs (10 atoms, 5×5×5 k-mesh, bands at 6 k-points, spin-polarised): 1.9 min each on 16 vCPUs (Intel Xeon).", "PBEsol+U single point, 6 runs (10 atoms, 16 k-points, spin-polarised): 3 to 5 s each on 4 vCPUs, summing to 25 s.", "PBEsol+U search for the lowest filling of the orbitals (10 atoms, 16 k-points, spin-polarised, light settings): 11 s on 4 vCPUs (Intel Xeon).", "Together these used 64 vCPU-minutes."]}}